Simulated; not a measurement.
{"formula": "SrSi7N10", "space_group": "Pc", "property": "point defect", "of": {"defect": "Li on Sr's site"}, "method": {"name": "HSE06 supercell at one k-point, with the atoms held where r²SCAN left them after a search in PBEsol, and corrected for its size", "program": "VASP 6.6.1, with our DFT code for the band gap and the permittivities, and pydefect 0.10.1 for the correction", "known_error": "Only two deep acceptors' levels were checked, which were 0.06 and 0.13 eV deeper than measured; it binds localised holes less deeply than our study in r²SCAN, by up to 2 eV in the widest gaps."}, "notes": ["Charges from +1 to −1 were calculated, in a supercell of 72 atoms whose images lie 9.6 Å apart. There, at one mean-value k-point, away from Γ, VASP relaxed nine defect structures with PBEsol, and then, with r²SCAN, the best at each charge that the defect held. A relaxation stops, often at its first step in the second functional, once it is predicted to gain under 4 meV more in the first or 8 meV in the second, and that gain is counted. One that runs out of steps may have up to 50 meV left. The size correction (after Kumagai and Oba) uses a static permittivity of 9 to 25 by axis.", "Only the nearest neighbours are listed, so longer bonds may be left out.", "The remaining notes are on the crystal's structure and ground state.", "The gap in r²SCAN is typically 20 to 30% too narrow, by our tests."], "caution": "Some of these results are doubtful; see the notes after them.", "structure": {"cell": {"a": 6.835, "b": 6.729, "c": 9.61, "beta": 106.11}, "sites": [["Sr", "2a", 0.005, 0.0507, 0.0054], ["Si", "2a", 0.1015, 0.3761, 0.3556], ["Si", "2a", 0.2852, 0.3654, 0.6721], ["Si", "2a", 0.4121, 0.0258, 0.3372], ["Si", "2a", 0.467, 0.3708, 0.9773], ["Si", "2a", 0.5972, 0.0267, 0.649], ["Si", "2a", 0.6548, 0.3805, 0.2811], ["Si", "2a", 0.8419, 0.395, 0.5913], ["N", "2a", 0.0635, 0.3821, 0.532], ["N", "2a", 0.2037, 0.156, 0.3335], ["N", "2a", 0.2471, 0.416, 0.8405], ["N", "2a", 0.3827, 0.1317, 0.6879], ["N", "2a", 0.4524, 0.4619, 0.1411], ["N", "2a", 0.5043, 0.1175, 0.9931], ["N", "2a", 0.6319, 0.1298, 0.3006], ["N", "2a", 0.6644, 0.4986, 0.4406], ["N", "2a", 0.7952, 0.1659, 0.6437], ["N", "2a", 0.872, 0.422, 0.2263]], "relaxed_in": "r²SCAN", "starting_structure": "a calculated one from the Materials Project"}, "values": {"host_band_gap_eV": 5.32, "stable_charges": [0, -1], "further_charges_may_be_stable": true, "transition_levels": [{"charges": "0/-1", "above_valence_band_eV": 0.63, "below_conduction_band_eV": 4.69}]}, "ground_state": {"method": "r²SCAN", "program": "our DFT code", "energy_above_hull_meV_per_atom": 16, "magnetic_order": "none"}, "notes_on_the_results": {"notes": ["VASP then ran HSE06 on two of the defect's structures and on the perfect cell, with the atoms held. Those are the states that were stable in r²SCAN or might become so, and the hybrid hasn't tested any other charge. The valence-band top is the perfect cell's highest level, moved by r²SCAN's step from its k-point to the true top, and the gap of 5.3 eV is HSE06's by our DFT code.", "As the Fermi level rises through the gap, the defect's charge goes from 0 to −1. (0/−1) lies 0.63 eV above the valence-band top and 4.69 eV below the conduction-band bottom. No positive state was found to be stable in the gap (but no starting structure put a second hole into the first one's distortion).", "Counting from the valence-band top, the study from r²SCAN's energies, in the same gap, has (0/−1) at 1.07 eV. That study's energy at a charge of 0 isn't plain r²SCAN's, whose self-interaction tends to spread a carrier. The trapped hole's energy is taken from its orbital, as calculated in the same structure without that carrier.", "At a charge of −1, it has 4 N at 2.03 to 2.93 Å, where Sr had 6 N at 2.65 to 3.15 Å (of which 2 N are now 3.92 Å away), and lies 1.4 Å off the site. At a charge of 0, with one unpaired electron and 74% of the atoms' spin on one N, it has 4 N at 2.02 to 2.91 Å, where Sr had 6 N at 2.65 to 3.15 Å (of which 2 N are now 3.91 Å away), and lies 1.4 Å off the site.", "With self-interaction taken out, the study in r²SCAN traps a hole 1.07 eV from the valence-band top, at a charge of 0. Methods can differ by half an eV or more on such a carrier, even on one structure.", "HSE06 often makes so wide a gap too narrow, by a few tenths of an eV or, in the widest, by over 2 eV, so levels may lie further from one edge or both than is given, and one just inside the true gap may be missed."]}, "run_times": {"this_property": ["Our DFT code, r²SCAN single point (36 atoms, 24 k-points): 22 s on 4 vCPUs (AMD EPYC).", "Our DFT code, HSE06 single point with band energies (36 atoms, 12 k-points, bands at 1 k-point): 1.8 min on 16 vCPUs (AMD EPYC).", "Our DFT code, r²SCAN single point with band energies (36 atoms, 48 k-points, bands at 4 k-points): 13 s on 16 vCPUs (AMD EPYC).", "Our DFT code, r²SCAN DFPT Γ-point phonons, permittivity and Born charges with their ground state (36 atoms, 24 k-points, further k-points of its own for the field's response): 1.7 min on 16 vCPUs (AMD EPYC).", "pydefect, finite-size charge corrections, 17 runs: 2 to 3 s each on 4 vCPUs (AMD EPYC), summing to 42 s.", "Its runs, timed or not, include those on the perfect crystal, and the semilocal search for the defect's structures."]}}